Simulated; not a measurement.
{"step": "CH3* → CH2* + H*", "face": "Al₃Sc(111)", "about": "Part of a network of reactions for the thermal atomic layer deposition of Al3Sc on itself. The slab was cut from the crystal at rev-vdW-DF2's lattice (a = 4.094 Å), and is 7.3 Å thick, with its lowest 50% of atoms held and Al and Sc outermost. In rev-vdW-DF2 it had the lowest surface energy of 9 endings of 5 low-index faces that aren't polar, each in its smallest cell, at chemical potentials midway between those of the film's equilibria with its two neighbouring solids. In rev-vdW-DF2's tests of this slab with Cl, CO and an adatom, a finer k-mesh than the energies' moved an energy of adsorption by up to 0.03 eV (2.3%), a wider cell (where the site was the same) by 0.04 eV (2.8%), and more held layers by 0.11 eV (7.6%), where the percentages are of those energies' mean size.", "method": "Plane-wave PAW DFT in our DFT code. rev-vdW-DF2 made the structures and vibrations, from starts that learned potentials proposed, and r²SCAN+rVV10, optB88-vdW and RPBE are single points on those structures. optB88-vdW is close kin to rev-vdW-DF2, so their agreement shows little, and RPBE has no dispersion, so it binds large fragments too weakly. A star marks what is adsorbed. Each fragment is alone in its cell on a clean face, where a film that grows is crowded and rough. Energies are electronic, with no zero-point energy unless they say so. The slab is Al48Sc16, with its lowest 32 atoms held, in a cell of 1.16 nm² by 22.5 Å, with a dipole correction. Its k-mesh is 2×2 shifted for structures and 3×3 shifted for energies, which are extrapolated from a Gaussian smearing of 0.2 eV. Each energy had a search for lower electronic states. rev-vdW-DF2's also tested for a magnet, and the other methods have spin only where it found one. Wavenumbers are with the slab held still, so by the reduced mass the stretch of a bond to one of its atoms is too low, by up to about half where that atom is much the lighter. Reactants and products are each at their lowest found, and apart, from runs that aren't among those timed here. Atoms count as bonded within 1.22 times the sum of their covalent radii plus 0.1 Å, and hollows of different stacking aren't told apart.", "search": "The learned potential PET-MAD began 18 scans and 40 guesses with the bonds half made, and refined the lowest, which it also tried at 24 other places. Another learned potential climbed from 32 copies of the lowest tops. DFT tried 3 of the lowest paths, and a lower one may exist. Moves between sites and conformers are taken to be faster than the step. One calculator jumped between all these structures, which is the likely cause of any warning on its trajectory's energy.", "known_errors": ["Against 15 barriers of small molecules on Ru, Rh, Ir and NiAl, derived from measurements (three are those of functionals that match molecular beams, one of them RPBE), the mean absolute error was 0.41 eV (46% of the mean size) in rev-vdW-DF2, 0.50 (55%) in r²SCAN+rVV10, 0.35 (39%) in optB88-vdW and 0.16 (18%) in RPBE. On average rev-vdW-DF2 put the 7 from the gas 0.56 eV (77%) too low, the 5 splittings on the surface 0.29 eV (31%) too low and the 3 recombinations 0.28 eV (22%) too high. In rev-vdW-DF2, 29 differences between them of over 0.2 eV (0.87 on average) were 58% off, and 86% had the right sign. So rev-vdW-DF2 missed our pass mark (0.2 eV and 25%, with differences under 50% off and 85% right in sign). RPBE met it. Trends between faces are barely tested. No measured case had a halogen, a precursor or a large ligand, or was on Mo or a silicide.", "A random 162 steps were searched again on PET-MAD alone, about three times as hard and from another seed. In rev-vdW-DF2 its top was over 0.1 eV lower (about 14% of a typical barrier) in 24, and that much higher in 11. Only 10 of the lower ones were converged saddles that lead to the products, and those were at most 0.5 eV lower.", "As a test of the program alone, VASP made r²SCAN+rVV10 single points on the same structures for 1099 steps of smaller fragments without spin. Its barriers differed from our DFT code's by a mean 0.004 eV (0.6% of their mean size), and by at most 0.03."], "outcome": "The top is a saddle that was converged on DFT's forces, with a negative curvature along its mode. DFT relaxations from its two sides gave the structures before and after it. Those could stop at 0.05 eV/Å, so either may be a shelf and no true minimum.", "top_above_the_reactants_eV": {"rev-vdW-DF2": 0.99, "r²SCAN+rVV10": 1.02, "optB88-vdW": 1.04, "RPBE": 1.11, "range": "0.12 eV, 12% of their mean size (0.05 eV without RPBE)"}, "reaction_energy_eV": {"rev-vdW-DF2": -0.32, "r²SCAN+rVV10": -0.38, "optB88-vdW": -0.34, "RPBE": -0.17, "range": "0.21 eV, 69% of their mean size (0.06 eV without RPBE)", "signs": "agree"}, "rates": {"about": "By transition-state theory, at kT/h over the highest in free energy of the top and the two sides, with no tunnelling, diffusion or count of equivalent paths. Where two fragments meet, a constant is per site, and is to be multiplied by both coverages. The adsorbate's atoms vibrate harmonically on a rigid slab, with imaginary modes and those under 50 cm⁻¹ raised to that, which understates the entropy of what is loosely bound.", "°C": [200, 300, 400], "forward": {"rev-vdW-DF2_zero_point_change_to_the_top_eV": -0.17, "rev-vdW-DF2_prefactor_over_the_top_at_300_°C_per_s": "3.4e+12", "log10_rate_constant_per_s": {"rev-vdW-DF2": [3.8, 5.4, 6.5], "r²SCAN+rVV10": [3.5, 5.1, 6.3], "optB88-vdW": [3.2, 4.9, 6.1], "RPBE": [2.6, 4.3, 5.6], "range": [1.2, 1.1, 0.9], "range_without_RPBE": [0.6, 0.5, 0.4]}}, "backward": {"rev-vdW-DF2_zero_point_change_to_the_top_eV": -0.05, "rev-vdW-DF2_prefactor_over_the_top_at_300_°C_per_s": "1.7e+13", "log10_rate_constant_per_s": {"rev-vdW-DF2": [-0.3, 2.1, 3.8], "r²SCAN+rVV10": [-1.3, 1.3, 3.2], "optB88-vdW": [-1.0, 1.5, 3.3], "RPBE": [0.1, 2.5, 4.1], "range": [1.4, 1.2, 0.9], "range_without_RPBE": [1.0, 0.8, 0.6]}}}, "in_rev-vdW-DF2": {"apart": {"CH3*": "C to 1 Al and 1 Sc; H to 1 Sc", "CH2*": "C to 2 Al and 1 Sc; H to 1 Sc", "H*": "H to 2 Al and 1 Sc"}, "along_the_path": {"before": {"eV_against_the_top_on_the_structures_mesh": -1.01, "parting_C1–H2_Å": 1.12, "bonded": "C to 1 Al and 1 Sc; H to 1 Sc"}, "top": {"eV_against_the_top_on_the_structures_mesh": 0.0, "parting_C1–H2_Å": 1.59, "bonded": "C to 2 Al and 1 Sc; H to 1 Al and 1 Sc"}, "after": {"eV_against_the_top_on_the_structures_mesh": -1.22, "parting_C1–H2_Å": 3.19, "bonded": "C to 2 Al and 1 Sc; H to 2 Al and 1 Sc; H to 1 Sc"}}, "at_the_top": {"bonds_to_the_slab_Å": {"C1–Al(s)": [2.12, 2.4], "C1–Sc(s)": [2.23], "H2–Sc(s)": [2.0], "H2–Al(s)": [2.02]}, "own_bonds_Å": {"C1–H3": 1.12, "C1–H4": 1.1}, "bader_charge_e": -1.44, "bader_charges_e": {"C1": -1.07, "H2": -0.44, "H3": 0.01, "H4": 0.05}, "work_function_eV": {"clean": 4.43, "with_it": 4.22}, "d_band_centre_of_the_bonded_atoms_when_clean_eV": 1.95, "largest_move_of_a_slab_atom_Å": 0.2, "wavenumbers_cm-1": "1202i 206 272 430 517 562 730 983 1273 1314 2764 3016", "structure_Å": "C1 0.00 0.00 1.38; H2 -1.39 0.70 1.04; H3 0.36 0.87 1.99; H4 -0.34 -0.76 2.10; Sc(s) -0.08 1.63 -0.14; Al(s) -1.61 -0.89 -0.17; Al(s) 1.43 -0.84 0.05"}}, "run_times": ["a search for a fragment's poses with the learned potential PET-MAD (68 atoms): 112 s on 16 vCPUs (AMD EPYC).", "a search for a step's saddles with the learned potential PET-MAD (68 atoms): 934 s on 16 vCPUs (AMD EPYC).", "rev-vdW-DF2 search for a saddle and its ends in our DFT code, with the learned potential PET-MAD choosing the steps (68 atoms): 777 s on 16 vCPUs (AMD EPYC).", "rev-vdW-DF2 relaxation of a slab in our DFT code (64 atoms): 17 s on 16 vCPUs (AMD EPYC).", "rev-vdW-DF2 single point on a slab in our DFT code, with a search for lower electronic states, 3 runs (64 to 68 atoms): 12 to 215 s each on 16 vCPUs (AMD EPYC).", "r²SCAN+rVV10 single point on a slab in our DFT code, with a search for lower electronic states, 2 runs (64 to 68 atoms): 69 to 88 s each on 16 vCPUs (AMD EPYC).", "optB88-vdW single point on a slab in our DFT code, with a search for lower electronic states, 2 runs (64 to 68 atoms): 29 to 36 s each on 16 vCPUs (AMD EPYC).", "RPBE single point on a slab in our DFT code, with a search for lower electronic states, 2 runs (64 to 68 atoms): 25 to 27 s each on 16 vCPUs (AMD EPYC).", "searches for saddles and their ends with a learned potential, and not DFT (68 atoms): 13 s on one shared H100.", "rev-vdW-DF2 force constants of an adsorbate by finite differences in our DFT code (68 atoms): 264 s on 16 vCPUs (AMD EPYC)."]}